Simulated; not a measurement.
{"formula": "LaCu3S3", "space_group": "P-31m", "property": "band gap under pressure", "method": {"name": "r²SCAN, from cells of slightly less and more volume with the shape and atoms relaxed, at 0 K", "program": "dft", "known_error": "In our tests of r²SCAN on nine mostly stiff crystals without moments, the gap's dE/d ln V was on average 1.0 eV from the measured one and its dE/dP 7 meV per GPa, though a soft crystal's error per GPa can be many times that."}, "notes": ["The remaining notes are on the crystal's structure and ground state.", "r²SCAN puts Cu's and Ag's filled d levels too high, so such a compound's gap is typically 0.6 to 1.1 eV too narrow, and can close."], "caution": "Some of these results are doubtful; see the notes after them.", "values": {"gap_slope_with_pressure_meV_per_GPa": -10.2, "gap_slope_with_log_volume_eV": 0.83, "least_direct_gap_slope_with_log_volume_eV": -1.3, "hydrostatic_bulk_modulus_GPa": 81.2}, "structure": {"cell": {"a": 6.75, "c": 6.672}, "sites": [["La", "2c", "1/3", "2/3", 0], ["Cu", "6k", 0.34, 0, 0.3729], ["S", "6k", 0.3296, 0, 0.7318]], "relaxed_in": "r²SCAN", "starting_structure": "a guess, made by putting other elements into another crystal's structure, and relaxing or resizing it with learned potentials"}, "ground_state": {"method": "r²SCAN", "program": "dft", "energy_above_hull_meV_per_atom": 38, "band_gap_eV": 1.43, "magnetic_order": "none"}, "notes_on_the_results": {"notes": ["With 2% less and more volume (steps of 0.02 in ln V), and the shape and atoms relaxed, the pressure changes by +1.70 and −1.55 GPa, which is a bulk modulus of 81.2 GPa. Each 1% of volume changes a by 0.35% and c by 0.30%.", "The r²SCAN gap changes by −16 meV when squeezed and by +17 meV when stretched, so dE/d ln V is 0.83 eV and dE/dP is −10.2 meV per GPa.", "The least direct gap changes by +23 meV when squeezed and by −29 meV when stretched, so its dE/d ln V is −1.30 eV and its dE/dP is 16.0 meV per GPa.", "A slope of under 1 eV in the volume is within the method's error, so even its sign is unsure."]}, "run_times": {"this_property": ["r²SCAN relaxation in a fixed cell, 5 runs (14 atoms, 150 k-points): from 5 s to 16 s (both of those: 3 steps) on 16 vCPUs, summing to 48 s.", "r²SCAN single point with band energies, 3 runs (14 atoms, 4×4×4 k-mesh, bands at 33 k-points): 23 to 24 s each on 4 vCPUs (Intel Xeon), summing to 71 s.", "Together these used 18 vCPU-minutes."]}}